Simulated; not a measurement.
{"formula": "YHfPd2", "space_group": "P4/mmm", "property": "plasma frequency and Fermi velocity", "method": {"name": "r²SCAN", "program": "The DFT code and BoltzTraP2 26.3.1", "known_error": "In our tests on 28 metals, its plasma frequencies missed the measured ones by 13% in the median and were mostly too high, most of all in the magnets Fe and FeSn, at 1.7 and 2.6 times the measured."}, "notes": ["BoltzTraP2 interpolated the bands from 243 irreducible k-points. The sums over the Fermi surface are at 300 K, without spin–orbit coupling. The plasma frequency is Drude's, unscreened. All electrons are taken to have one mean free path λ, which isn't calculated. Correlations that make electrons heavier are left out."], "structure": {"cell": {"a": 3.352, "c": 7.103}, "sites": [["Y", "1a", 0, 0, 0], ["Hf", "1b", 0, 0, 0.5], ["Pd", "2h", 0.5, 0.5, 0.2897]], "relaxed_in": "r²SCAN", "starting_structure": "a calculated one from the Alexandria database"}, "values": {"plasma_frequency_eV": 4.98, "rms_fermi_velocity_1e5_m_per_s": 4.7, "resistivity_times_mean_free_path_1e-16_ohm_m2": 10.2, "lowest_plasma_frequency_eV": 3.87, "highest_plasma_frequency_eV": 5.46, "resistivity_times_mean_free_path_along_best_axis_1e-16_ohm_m2": 8.93, "resistivity_times_mean_free_path_along_worst_axis_1e-16_ohm_m2": 14.3}, "ground_state": {"method": "r²SCAN", "program": "dft", "energy_above_hull_meV_per_atom": 51, "magnetic_order": "none"}, "notes_on_the_results": {"notes": ["The plasma frequency is 5.46 eV in the ab plane and 3.87 along c, with a root mean square of 4.98. On their own k-mesh, these sums have 0.86 states per eV and atom at the Fermi level.", "The resistivity times λ is 8.93 × 10⁻¹⁶ Ω m² in the ab plane and 14.3 along c, with a harmonic mean of 10.2."]}, "run_times": {"this_property": ["r²SCAN single point with band energies, 3 runs (4 atoms, 576 k-points): from 11 s (bands at 105 k-points) to 40 s (bands at 320 k-points) on 4 vCPUs (Intel Xeon), summing to 67 s.", "BoltzTraP2, band interpolation and Boltzmann transport, 2 runs (4 atoms, 4 bands): 9 s (105 irreducible k-points) and 10 s (243 irreducible k-points) on 4 vCPUs (AMD EPYC).", "Together these used 5.7 vCPU-minutes."]}}